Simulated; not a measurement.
{"guest": "As", "face": "NiSi(111)", "about": "As in place of Ni, from the face inwards. That bears on whether it gathers at the face of a growing film of NiSi, or is buried in it. The face was cut from the crystal with a = 5.16, b = 3.36, c = 5.60 Å, with Ni and Si outermost.", "method": "Plane-wave PAW DFT in VASP 6.6.1, with its usual datasets at 450 eV. rev-vdW-DF2 made the structures, from the proposals of the learned potential PET-MAD. RPBE, BEEF-vdW and r²SCAN+rVV10 are single points on those, with all lengths scaled to each one's own lattice. The face is an ideal one, in a small cell with no other defect, and energies are electronic unless they say otherwise. The slab is Ni36Si40, 10.7 Å thick with its lowest 26 atoms held, in a cell of 0.77 nm² by 24.3 Å. Its k-mesh is 2×3 shifted for structures and 4×5 shifted for energies, which are extrapolated from a Gaussian smearing of 0.2 eV, and have a dipole correction. The slab's runs have no spin, and each state was tested for a magnet from one start in rev-vdW-DF2. As the clean slab relaxed, an atom moved by 0.33 Å from the ideal cut. Against rev-vdW-DF2's, lengths are +1.0% in RPBE, +0.5% in BEEF-vdW, -0.8% in r²SCAN+rVV10. The guest is counted from AsH3 less 3/2 H2, in the gas, and the atom that it replaces from ferromagnetic solid Ni, which needn't be in equilibrium with this compound.", "search": "One Ni atom was replaced in each of 4 of its planes. At each site, PET-MAD relaxed 32 starts up to 1.5 Å off the site, and DFT the lowest one or two that stayed within 2.4 Å of it and left the other atoms on theirs. Any structure in which whole planes of the film had slid was set aside, even if lower, since these values are for the unfaulted film. The guest may be lower between the atoms, on top of the face, or where a neighbour has filled the site, none of which is sought here, and nor is any barrier.", "known_errors": ["Our check against measurements, mostly quoted ones, had only lone atoms in pure metals, with no halogen and only two on a lattice site. It added the interstitials' zero-point energies. For the deepest H's energy against the enthalpy of solution in the bulk, in 14 cases (H), rev-vdW-DF2 was off by a mean 0.11 eV (24% of their mean size), and by 21% in the changes between them, which met our mark. The first figure is 42% in RPBE, 52% in BEEF-vdW and 23% in r²SCAN+rVV10. For the face's state against the deepest, beside the enthalpy of segregation, in 15 cases (C, S, Si and H), rev-vdW-DF2 was off by a mean 0.29 eV (23% of their mean size), and by 56% in the changes between them, which missed our mark. The first figure is 25% in RPBE, 25% in BEEF-vdW and 30% in r²SCAN+rVV10. Those on a lattice site were off by 0.70 eV (50%) and 0.75 eV (79%), against measurements that we had marked beforehand as weak.", "In random samples, the differences between a case's states and tops moved by a mean 0.01 eV (1% of their mean size) and at most 0.10 eV, in 174 cases, with two more k-points each way in rev-vdW-DF2. Lone atoms' formation energies then moved by a mean 0.01 eV (1% of their mean size) and at most 0.14 eV, in 171 cases. The Bader charges' grid wasn't tested.", "Our DFT code, a second code with its own datasets, differed on the energies between states and tops by a mean 0.02 eV (1% of their mean size) and at most 0.14 eV, in 122 cases, and in r²SCAN+rVV10 by a mean 0.02 eV (1% of their mean size) and at most 0.15 eV, in 122 cases. It didn't repeat the formation energies.", "On lattice sites, a larger slab moved those differences in rev-vdW-DF2 by a mean 0.11 eV (13% of their mean size) and at most 0.53 eV, in 18 cases, and the formation energies by a mean 0.09 eV (5% of their mean size) and at most 0.59 eV, in 20 cases.", "Between the atoms, a larger slab moved those differences in rev-vdW-DF2 by a mean 0.08 eV (4% of their mean size) and at most 0.37 eV, in 9 cases, and the formation energies by a mean 0.05 eV (4% of their mean size) and at most 0.20 eV, in 9 cases.", "With three times the starts, on the same potential, 1 of 119 states and 1 of 15 tops were new or over 0.05 eV lower."], "sites": [{"site_under_the_outermost_atoms_Å": 0.3, "the_guest_lies": "beside or over the vacancy, rather than in it", "formation_energy_eV": {"rev-vdW-DF2": -0.39, "RPBE": -0.02, "BEEF-vdW": -0.36, "r²SCAN+rVV10": -0.31, "range": "0.37 eV, 137% of their mean size", "signs": "too near zero to tell"}, "energy_over_that_at_4.0_Å_eV": {"rev-vdW-DF2": -2.84, "RPBE": -2.83, "BEEF-vdW": -2.89, "r²SCAN+rVV10": -3.17, "range": "0.34 eV, 12% of their mean size", "signs": "agree"}, "in_rev-vdW-DF2": {"move_off_the_site_Å": 1.84, "height_over_the_clean_face's_outermost_atoms_Å": 1.07, "nearest_neighbours_Å": {"Si": [2.43, 2.45, 2.5]}, "bader_charge_e": -0.5, "largest_move_of_a_film_atom_Å": 0.83, "it_and_its_neighbours_Å": "As 0.00 0.00 1.07; Si 1.04 -1.73 -0.29; Si 1.83 0.73 -0.38; Si -2.01 0.58 -0.30"}}, {"site_under_the_outermost_atoms_Å": 0.5, "the_guest_lies": "beside or over the vacancy, rather than in it", "formation_energy_eV": {"rev-vdW-DF2": -0.12, "RPBE": 0.31, "BEEF-vdW": 0.02, "r²SCAN+rVV10": 0.0, "range": "0.43 eV, 382% of their mean size", "signs": "differ"}, "energy_over_that_at_4.0_Å_eV": {"rev-vdW-DF2": -2.56, "RPBE": -2.5, "BEEF-vdW": -2.5, "r²SCAN+rVV10": -2.86, "range": "0.36 eV, 14% of their mean size", "signs": "agree"}, "in_rev-vdW-DF2": {"move_off_the_site_Å": 2.02, "height_over_the_clean_face's_outermost_atoms_Å": 1.13, "nearest_neighbours_Å": {"Si": [2.39, 2.43, 2.48]}, "bader_charge_e": -0.54, "largest_move_of_a_film_atom_Å": 0.54, "it_and_its_neighbours_Å": "As 0.00 0.00 1.13; Si -1.76 0.36 -0.44; Si 0.33 2.05 -0.13; Si 1.20 -1.60 -0.34"}}, {"site_under_the_outermost_atoms_Å": 1.7, "the_guest_lies": "in the site", "formation_energy_eV": {"rev-vdW-DF2": 1.7, "RPBE": 2.21, "BEEF-vdW": 1.89, "r²SCAN+rVV10": 2.09, "range": "0.51 eV, 26% of their mean size", "signs": "agree"}, "energy_over_that_at_4.0_Å_eV": {"rev-vdW-DF2": -0.74, "RPBE": -0.6, "BEEF-vdW": -0.64, "r²SCAN+rVV10": -0.77, "range": "0.17 eV, 25% of their mean size", "signs": "agree"}, "in_rev-vdW-DF2": {"move_off_the_site_Å": 0.74, "height_over_the_clean_face's_outermost_atoms_Å": -1.03, "nearest_neighbours_Å": {"Si": [2.42, 2.57, 2.57, 2.68, 2.79], "Ni": [2.53, 2.55, 2.73]}, "bader_charge_e": -0.48, "largest_move_of_a_film_atom_Å": 0.73, "it_and_its_neighbours_Å": "As 0.00 0.00 -1.03; Si 0.48 1.89 0.40; Ni 2.04 -1.46 -1.35; Ni -2.04 -1.34 -0.29; Si 0.12 -1.98 0.60; Si 1.39 -0.05 -3.19; Si -2.16 1.03 0.17; Ni 0.62 2.16 -2.57; Si -1.63 1.40 -2.82"}}, {"site_under_the_outermost_atoms_Å": 4.0, "the_guest_lies": "in the site", "formation_energy_eV": {"rev-vdW-DF2": 2.44, "RPBE": 2.81, "BEEF-vdW": 2.53, "r²SCAN+rVV10": 2.86, "range": "0.42 eV, 16% of their mean size", "signs": "agree"}, "in_rev-vdW-DF2": {"move_off_the_site_Å": 0.22, "height_over_the_clean_face's_outermost_atoms_Å": -3.94, "nearest_neighbours_Å": {"Si": [2.41, 2.43, 2.49, 2.59, 2.63, 2.64], "Ni": [2.58, 2.63, 2.93]}, "bader_charge_e": -0.58, "largest_move_of_a_film_atom_Å": 0.36, "it_and_its_neighbours_Å": "As 0.00 0.00 -3.94; Si -1.03 -1.60 -5.41; Si 1.39 -1.42 -2.53; Si -1.83 0.15 -2.26; Ni -1.02 -2.12 -2.88; Si 1.83 -0.89 -5.53; Ni 1.59 1.47 -5.42; Si -0.77 1.71 -5.78; Si 1.59 1.87 -2.96; Ni -2.46 1.58 -4.17"}}], "doubts": ["Some of these results are doubtful; see the notes after them."], "notes_on_the_results": {"doubts": ["The state at 1.7 Å isn't the lowest that was found. A structure with the guest over 2.4 Å from the site lies 2.02 eV lower, in rev-vdW-DF2 on the structures' mesh, and such structures weren't sought for themselves.", "The state at 4.0 Å isn't the lowest that was found. A structure with one of the film's atoms moved by over 1.5 Å lies 1.53 eV lower, in rev-vdW-DF2 on the structures' mesh, and such structures weren't sought for themselves."]}, "run_times": ["rev-vdW-DF2 single points on a crystal at several volumes in VASP, 2 runs (1 to 8 atoms): 356 to 1,259 s each on 16 vCPUs (AMD EPYC).", "RPBE single points on a crystal at several volumes in VASP, 2 runs (1 to 8 atoms): 41 to 200 s each on 16 vCPUs (AMD EPYC).", "BEEF-vdW single points on a crystal at several volumes in VASP, 2 runs (1 to 8 atoms): 380 to 592 s each on 16 vCPUs (AMD EPYC).", "r²SCAN+rVV10 single points on a crystal at several volumes in VASP, 2 runs (1 to 8 atoms): 106 to 719 s each on 16 vCPUs (AMD EPYC).", "a search with the learned potential PET-MAD, 5 runs (76 atoms): 60 to 111 s each on 16 vCPUs (AMD EPYC).", "rev-vdW-DF2 relaxation of a slab in VASP, with the learned potential PET-MAD choosing the steps, 12 runs (76 atoms): 493 to 1,009 s each on 16 vCPUs (AMD EPYC, Intel Xeon).", "rev-vdW-DF2 single point on a slab in VASP, with Bader's charges by critic2, 5 runs (76 atoms): 541 to 939 s each on 16 vCPUs (AMD EPYC).", "RPBE, BEEF-vdW and r²SCAN+rVV10 single points on a slab in VASP, 5 runs (76 atoms): 2,863 to 6,052 s each on 16 vCPUs (AMD EPYC).", "rev-vdW-DF2 test for spin in VASP, 5 runs (76 atoms): 1,123 to 4,912 s each on 16 vCPUs (AMD EPYC, Intel Xeon).", "rev-vdW-DF2 relaxation of a molecule, and its single points in four functionals, in VASP, 2 runs (2 to 4 atoms): 132 to 254 s each on 16 vCPUs (AMD EPYC)."]}